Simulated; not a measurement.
{"series": "Al0.67Sc0.33N with 4 X on cation sites, in a cell of 48 formula units, stress-free", "what_changes": "the element X", "about": "These values are gathered from the members' own records, and the series may have further members that aren't given here. A pair of members is compared in the methods that have both. The methods disagree on it if two put it in opposite orders, each by more than any stated margin, and it's otherwise too close to tell if one is within that margin. Signs are counted likewise. A percentage is null where the mean size is within the margin. Agreement between methods doesn't show that they're right.", "quantities": [{"quantity": "the rock salt phase's energy over the wurtzite phase's, in meV per formula unit", "methods_and_checks": ["DFT, from structures that the learned potential PET-MAD proposed. Each semilocal functional has its own relaxations, and any other method is a single point on those of r²SCAN+rVV10. Rock salt's cations are always quasi-random. The nearest checks against measurements follow, for r²SCAN+rVV10. The dopant's share past which rock salt is lower than wurtzite, against where it first appears in films: 33% off on 4 values (mark 25%). This missed our marks. It's 49% against 35 to 40% in AlScN, 37% against 58% in ZnMgO, and 19% against 30% in AlCrN."], "members": [{"member": "B", "r²SCAN+rVV10": 161.5, "r²SCAN": 198.7, "PBEsol": 95.4, "LDA": 77.1, "HSE06": 171.3}, {"member": "Y", "r²SCAN+rVV10": 126.3, "r²SCAN": 170.9, "PBEsol": 54.8, "LDA": 35.7, "HSE06": 137.2}, {"member": "La", "r²SCAN+rVV10": 220.8, "r²SCAN": 255.5, "PBEsol": 150.2, "LDA": 136.3, "HSE06": 233.5}, {"member": "Lu", "r²SCAN+rVV10": 97.0, "r²SCAN": 143.6, "PBEsol": 28.3, "LDA": 6.2, "HSE06": 114.3}, {"member": "Gd", "r²SCAN+rVV10": 159.4, "r²SCAN": 203.9, "PBEsol": 86.2, "LDA": 68.1, "HSE06": 173.6}, {"member": "In", "r²SCAN+rVV10": 147.8, "r²SCAN": 194.9, "PBEsol": 82.8, "LDA": 61.9, "HSE06": 166.1}, {"member": "Ga", "r²SCAN+rVV10": 140.2, "r²SCAN": 187.0, "PBEsol": 70.3, "LDA": 48.9, "HSE06": 153.6}], "agreement": {"margin": 2.0, "all methods": {"on_each_member's_sign": {"agree": 7, "disagree": 0}, "on_each_pair's_order": {"agree": 20, "disagree": 1}}, "r²SCAN against r²SCAN+rVV10": {"on_each_member's_sign": {"agree": 7, "disagree": 0}, "on_each_pair's_order": {"agree": 20, "disagree": 1}, "mean_difference": 43.1, "mean_absolute_difference_as_percent_of_the_mean_size": 28.6, "mean_absolute_difference_in_changes_between_members_as_percent_of_their_mean_size": 12.7}, "PBEsol against r²SCAN+rVV10": {"on_each_member's_sign": {"agree": 7, "disagree": 0}, "on_each_pair's_order": {"agree": 21, "disagree": 0}, "mean_difference": -69.3, "mean_absolute_difference_as_percent_of_the_mean_size": 46.1, "mean_absolute_difference_in_changes_between_members_as_percent_of_their_mean_size": 8.1}, "LDA against r²SCAN+rVV10": {"on_each_member's_sign": {"agree": 7, "disagree": 0}, "on_each_pair's_order": {"agree": 21, "disagree": 0}, "mean_difference": -88.4, "mean_absolute_difference_as_percent_of_the_mean_size": 58.8, "mean_absolute_difference_in_changes_between_members_as_percent_of_their_mean_size": 8.5}, "HSE06 against r²SCAN+rVV10": {"on_each_member's_sign": {"agree": 7, "disagree": 0}, "on_each_pair's_order": {"agree": 20, "disagree": 1}, "mean_difference": 13.8, "mean_absolute_difference_as_percent_of_the_mean_size": 9.2, "mean_absolute_difference_in_changes_between_members_as_percent_of_their_mean_size": 8.6}}}, {"quantity": "the wurtzite phase's gap, in eV", "methods_and_checks": ["DFT, from structures that the learned potential PET-MAD proposed. Each semilocal functional has its own relaxations, and any other method is a single point on those of r²SCAN+rVV10. The gap counts a defect's level. The nearest checks against measurements follow. The HSE06 gap, against AlScN, AlBN, AlYN and ZnMgO films: 12% off on 13 values (mark 10%); the changes are 39% off; 7 of 8 go the right way. This missed our marks."], "members": [{"member": "B", "r²SCAN+rVV10": 2.78, "r²SCAN": 2.79, "PBEsol": 2.35, "LDA": 2.32, "HSE06": 3.64}, {"member": "Y", "r²SCAN+rVV10": 3.49, "r²SCAN": 3.51, "PBEsol": 3.06, "LDA": 3.04, "HSE06": 4.33}, {"member": "La", "r²SCAN+rVV10": 2.98, "r²SCAN": 3.0, "PBEsol": 2.53, "LDA": 2.55, "HSE06": 3.81}, {"member": "Lu", "r²SCAN+rVV10": 3.59, "r²SCAN": 3.63, "PBEsol": 3.11, "LDA": 3.07, "HSE06": 4.43}, {"member": "Gd", "r²SCAN+rVV10": 3.39, "r²SCAN": 3.42, "PBEsol": 2.97, "LDA": 2.96, "HSE06": 4.22}, {"member": "In", "r²SCAN+rVV10": 3.56, "r²SCAN": 3.57, "PBEsol": 3.06, "LDA": 3.18, "HSE06": 4.31}, {"member": "Ga", "r²SCAN+rVV10": 3.71, "r²SCAN": 3.76, "PBEsol": 3.22, "LDA": 3.17, "HSE06": 4.58}], "agreement": {"margin": 0.03, "all methods": {"on_each_member's_sign": {"agree": 7, "disagree": 0}, "on_each_pair's_order": {"agree": 17, "disagree": 1, "too_close_to_tell": 3}}, "r²SCAN against r²SCAN+rVV10": {"on_each_member's_sign": {"agree": 7, "disagree": 0}, "on_each_pair's_order": {"agree": 20, "disagree": 0, "too_close_to_tell": 1}, "mean_difference": 0.0257, "mean_absolute_difference_as_percent_of_the_mean_size": 0.8, "mean_absolute_difference_in_changes_between_members_as_percent_of_their_mean_size": 4.5}, "PBEsol against r²SCAN+rVV10": {"on_each_member's_sign": {"agree": 7, "disagree": 0}, "on_each_pair's_order": {"agree": 19, "disagree": 0, "too_close_to_tell": 2}, "mean_difference": -0.457, "mean_absolute_difference_as_percent_of_the_mean_size": 13.6, "mean_absolute_difference_in_changes_between_members_as_percent_of_their_mean_size": 9.8}, "LDA against r²SCAN+rVV10": {"on_each_member's_sign": {"agree": 7, "disagree": 0}, "on_each_pair's_order": {"agree": 18, "disagree": 0, "too_close_to_tell": 3}, "mean_difference": -0.459, "mean_absolute_difference_as_percent_of_the_mean_size": 13.7, "mean_absolute_difference_in_changes_between_members_as_percent_of_their_mean_size": 16.5}, "HSE06 against r²SCAN+rVV10": {"on_each_member's_sign": {"agree": 7, "disagree": 0}, "on_each_pair's_order": {"agree": 19, "disagree": 0, "too_close_to_tell": 2}, "mean_difference": 0.831, "mean_absolute_difference_as_percent_of_the_mean_size": 24.8, "mean_absolute_difference_in_changes_between_members_as_percent_of_their_mean_size": 10.3}}}, {"quantity": "the barrier to uniform reversal by the layered hexagonal structure, in meV per formula unit", "methods_and_checks": ["DFT, from structures that the learned potential PET-MAD proposed. Each semilocal functional has its own relaxations, and any other method is a single point on those of r²SCAN+rVV10. A barrier is its top over the starting state, so it leaves out the larger climb from any lower structure on the way. Barriers have no measured values. The nearest checks against measurements follow, for r²SCAN+rVV10. The steepest slope of a uniform reversal's energy against its polarisation, in stress-free cells, against alloy films' coercive fields: 4.0 times as large on 9 values (mark 50%). This missed our marks. In clamped AlScN it's 6 times. Films switch by nuclei and moving walls. That slope's relative changes, against those of coercive fields: the changes are 39% off; 12 of 14 go the right way. This met our marks."], "members": [{"member": "B", "r²SCAN+rVV10": 123.0, "r²SCAN": 130.8, "PBEsol": 93.5, "LDA": 81.0, "HSE06": 124.2}, {"member": "Y", "r²SCAN+rVV10": 89.9, "r²SCAN": 99.3, "PBEsol": 58.3, "LDA": 52.7, "HSE06": 87.1}, {"member": "La", "r²SCAN+rVV10": 151.6, "r²SCAN": 159.4, "PBEsol": 113.9, "LDA": 111.3, "HSE06": 147.9}, {"member": "Lu", "r²SCAN+rVV10": 73.9, "r²SCAN": 83.7, "PBEsol": 45.5, "LDA": 38.5, "HSE06": 75.0}, {"member": "Gd", "r²SCAN+rVV10": 106.2, "r²SCAN": 115.6, "PBEsol": 72.6, "LDA": 67.3, "HSE06": 104.6}, {"member": "In", "r²SCAN+rVV10": 102.3, "r²SCAN": 112.1, "PBEsol": 75.1, "LDA": 68.9, "HSE06": 103.6}, {"member": "Ga", "r²SCAN+rVV10": 97.6, "r²SCAN": 107.6, "PBEsol": 68.2, "LDA": 61.7, "HSE06": 97.3}], "agreement": {"margin": 2.0, "all methods": {"on_each_member's_sign": {"agree": 7, "disagree": 0}, "on_each_pair's_order": {"agree": 20, "disagree": 1}}, "r²SCAN against r²SCAN+rVV10": {"on_each_member's_sign": {"agree": 7, "disagree": 0}, "on_each_pair's_order": {"agree": 21, "disagree": 0}, "mean_difference": 9.14, "mean_absolute_difference_as_percent_of_the_mean_size": 8.6, "mean_absolute_difference_in_changes_between_members_as_percent_of_their_mean_size": 3.6}, "PBEsol against r²SCAN+rVV10": {"on_each_member's_sign": {"agree": 7, "disagree": 0}, "on_each_pair's_order": {"agree": 20, "disagree": 1}, "mean_difference": -31.1, "mean_absolute_difference_as_percent_of_the_mean_size": 29.2, "mean_absolute_difference_in_changes_between_members_as_percent_of_their_mean_size": 14.3}, "LDA against r²SCAN+rVV10": {"on_each_member's_sign": {"agree": 7, "disagree": 0}, "on_each_pair's_order": {"agree": 20, "disagree": 0, "too_close_to_tell": 1}, "mean_difference": -37.6, "mean_absolute_difference_as_percent_of_the_mean_size": 35.3, "mean_absolute_difference_in_changes_between_members_as_percent_of_their_mean_size": 12.5}, "HSE06 against r²SCAN+rVV10": {"on_each_member's_sign": {"agree": 7, "disagree": 0}, "on_each_pair's_order": {"agree": 20, "disagree": 0, "too_close_to_tell": 1}, "mean_difference": -0.686, "mean_absolute_difference_as_percent_of_the_mean_size": 1.6, "mean_absolute_difference_in_changes_between_members_as_percent_of_their_mean_size": 8.3}}}, {"quantity": "the barrier on the lowest free path found, in meV per formula unit", "methods_and_checks": ["DFT, from structures that the learned potential PET-MAD proposed. Each semilocal functional has its own relaxations, and any other method is a single point on those of r²SCAN+rVV10. A barrier is its top over the starting state, so it leaves out the larger climb from any lower structure on the way. On a free path the rows of atoms needn't reverse in step, so its barrier depends on the cell's size. The main method is r²SCAN+rVV10. The other methods have only the saddle that is highest in the main one. Barriers have no measured values. The nearest checks against measurements follow, for r²SCAN+rVV10. The steepest slope of a uniform reversal's energy against its polarisation, in stress-free cells, against alloy films' coercive fields: 4.0 times as large on 9 values (mark 50%). This missed our marks. In clamped AlScN it's 6 times. Films switch by nuclei and moving walls. That slope's relative changes, against those of coercive fields: the changes are 39% off; 12 of 14 go the right way. This met our marks."], "members": [{"member": "B", "r²SCAN+rVV10": 52.1, "r²SCAN": 49.7, "PBEsol": 49.1, "LDA": 50.6, "HSE06": 48.4}, {"member": "Y", "r²SCAN+rVV10": 62.4, "r²SCAN": 62.3, "PBEsol": 54.4, "LDA": 52.9, "HSE06": 59.8}, {"member": "La", "r²SCAN+rVV10": 58.4, "r²SCAN": 55.1, "PBEsol": 55.5, "LDA": 58.0, "HSE06": 54.2}, {"member": "Lu", "note": "Its own record lists a doubt. In PBEsol and LDA no saddle was found near the free path's top, so it has no value there.", "r²SCAN+rVV10": 60.6, "r²SCAN": 61.9, "HSE06": 59.1}, {"member": "Gd", "r²SCAN+rVV10": 62.6, "r²SCAN": 61.5, "PBEsol": 56.9, "LDA": 57.1, "HSE06": 60.0}, {"member": "In", "r²SCAN+rVV10": 67.4, "r²SCAN": 65.5, "PBEsol": 63.0, "LDA": 63.5, "HSE06": 64.4}, {"member": "Ga", "r²SCAN+rVV10": 65.6, "r²SCAN": 63.5, "PBEsol": 62.1, "LDA": 62.5, "HSE06": 62.3}], "agreement": {"margin": 2.0, "all methods": {"on_each_member's_sign": {"agree": 7, "disagree": 0}, "on_each_pair's_order": {"agree": 12, "disagree": 1, "too_close_to_tell": 8}}, "r²SCAN against r²SCAN+rVV10": {"on_each_member's_sign": {"agree": 7, "disagree": 0}, "on_each_pair's_order": {"agree": 14, "disagree": 0, "too_close_to_tell": 7}, "mean_difference": -1.37, "mean_absolute_difference_as_percent_of_the_mean_size": 2.8, "mean_absolute_difference_in_changes_between_members_as_percent_of_their_mean_size": 31.1}, "HSE06 against r²SCAN+rVV10": {"on_each_member's_sign": {"agree": 7, "disagree": 0}, "on_each_pair's_order": {"agree": 17, "disagree": 0, "too_close_to_tell": 4}, "mean_difference": -2.99, "mean_absolute_difference_as_percent_of_the_mean_size": 4.9, "mean_absolute_difference_in_changes_between_members_as_percent_of_their_mean_size": 17.7}, "PBEsol against r²SCAN+rVV10": {"on_each_member's_sign": {"agree": 6, "disagree": 0}, "on_each_pair's_order": {"agree": 11, "disagree": 0, "too_close_to_tell": 4}, "mean_difference": -4.58, "mean_absolute_difference_as_percent_of_the_mean_size": 7.5, "mean_absolute_difference_in_changes_between_members_as_percent_of_their_mean_size": 35.1}, "LDA against r²SCAN+rVV10": {"on_each_member's_sign": {"agree": 6, "disagree": 0}, "on_each_pair's_order": {"agree": 11, "disagree": 1, "too_close_to_tell": 3}, "mean_difference": -3.98, "mean_absolute_difference_as_percent_of_the_mean_size": 6.5, "mean_absolute_difference_in_changes_between_members_as_percent_of_their_mean_size": 59.3}}}, {"quantity": "the polarisation that reverses by the layered hexagonal structure, in μC/cm²", "methods_and_checks": ["DFT, from structures that the learned potential PET-MAD proposed. Each semilocal functional has its own relaxations, and any other method is a single point on those of r²SCAN+rVV10. The nearest checks against measurements follow, for r²SCAN+rVV10. The polarisation, against the remanent one of AlScN, AlBN, AlYN, AlGdN, GaScN and ZnMgO films: 7% off on 15 values (mark 10%); the changes are 37% off; 6 of 6 go the right way. This met our marks."], "members": [{"member": "B", "r²SCAN+rVV10": 99.0, "r²SCAN": 100.2, "PBEsol": 96.5, "LDA": 96.3}, {"member": "Y", "r²SCAN+rVV10": 101.2, "r²SCAN": 102.3, "PBEsol": 98.6, "LDA": 98.4}, {"member": "La", "r²SCAN+rVV10": 104.3, "r²SCAN": 104.7, "PBEsol": 102.5, "LDA": 103.3}, {"member": "Lu", "r²SCAN+rVV10": 101.8, "r²SCAN": 103.2, "PBEsol": 99.1, "LDA": 98.2}, {"member": "Gd", "r²SCAN+rVV10": 102.5, "r²SCAN": 103.4, "PBEsol": 100.3, "LDA": 100.4}, {"member": "In", "r²SCAN+rVV10": 110.3, "r²SCAN": 110.9, "PBEsol": 109.5, "LDA": 110.1}, {"member": "Ga", "r²SCAN+rVV10": 111.6, "r²SCAN": 112.3, "PBEsol": 110.2, "LDA": 110.6}], "agreement": {"margin": 0.3, "all methods": {"on_each_member's_sign": {"agree": 7, "disagree": 0}, "on_each_pair's_order": {"agree": 19, "disagree": 0, "too_close_to_tell": 2}}, "r²SCAN against r²SCAN+rVV10": {"on_each_member's_sign": {"agree": 7, "disagree": 0}, "on_each_pair's_order": {"agree": 20, "disagree": 0, "too_close_to_tell": 1}, "mean_difference": 0.9, "mean_absolute_difference_as_percent_of_the_mean_size": 0.9, "mean_absolute_difference_in_changes_between_members_as_percent_of_their_mean_size": 7.9}, "PBEsol against r²SCAN+rVV10": {"on_each_member's_sign": {"agree": 7, "disagree": 0}, "on_each_pair's_order": {"agree": 21, "disagree": 0}, "mean_difference": -2.0, "mean_absolute_difference_as_percent_of_the_mean_size": 1.9, "mean_absolute_difference_in_changes_between_members_as_percent_of_their_mean_size": 15.0}, "LDA against r²SCAN+rVV10": {"on_each_member's_sign": {"agree": 7, "disagree": 0}, "on_each_pair's_order": {"agree": 20, "disagree": 0, "too_close_to_tell": 1}, "mean_difference": -1.91, "mean_absolute_difference_as_percent_of_the_mean_size": 1.8, "mean_absolute_difference_in_changes_between_members_as_percent_of_their_mean_size": 26.5}}}]}